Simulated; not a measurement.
{"material": "amorphous SiO₂/largely crystalline HfO₂ with an oxide layer of 50% Dy and 50% Zr, at 3.6×10¹⁴ cations/cm²", "family": "thinner and thicker dipole layers between amorphous silica and largely crystalline hafnia", "design": {"dopant": "Dy", "codopant": "Zr", "share": 50, "cations": 4}, "added_cations_1e14_per_cm2": {"Dy": 1.81, "Zr": 1.81}, "method": "Learned potentials made this structure. NEP89 quenched the two films, and PET-MAD relaxed them, and then, with every mass set to 25 u, melted the middle of the stack at 5000 K, held it at 3200 K for 4.5 ps, cooled it to 1400 K in 9 ps and then to 100 K, and relaxed it. r²SCAN in our DFT code at 500 eV (PAW, Γ point, dipole correction) then relaxed it for up to 12 steps, towards 0.12 eV/Å. Atoms tagged 0 stayed where the potentials put them, and those tagged 2 moved as one body. The undoped stacks' and crystalline oxides' values were calculated beforehand in our DFT code, with the same PAW files. A threshold shift is the vacuum step of a blank, which is the same stack with a layer of HfO₂, less this stack's. The learned potential is poor for open 4f shells, so it melted Y in place of Dy, and only the DFT relaxation tells the two apart. There Dy is trivalent, with its 4f electrons held in the core, so their levels are left out of the gap. The blank's layer has as many cations as this one. What HSE06 adds to the blank is taken from a blank with eight. No cell was tested for whether bonds still join the silica to the hafnia.", "check_against_measurements": "At this dose the method failed its check. With La, Al and Y, mean shifts from the blank were 0.165 V off, where predicting no shift gives 0.166, though the three came out in the measured order. From the stack with no layer, which wasn't the check's zero, they were 0.05 V off. The measured values were interpolated or scaled from other doses, and the other elements and quantities are unchecked at this one. Measured with Dy alone, in other stacks: about −0.25 V from a 1 nm cap, of which an unknown share reached the interface (Van Elshocht et al., Journal of Vacuum Science and Technology B 27, 209, 2009). No measured shift was compared for Zr.", "limits": "There is no silicon channel, gate metal or fixed charge, and the layer was put at the interface by hand. The potentials have no explicit long-range electrostatics. PET-MAD's energies favour large dipoles more than r²SCAN's do, so it probably exaggerates differences between layers. The slab's free faces can set its gap. The melt's height is fixed by an assumed volume for each oxide, which the added thickness mostly repeats.", "note": "This is one small glass. Its step scatters from glass to glass by 0.6 to 1.2 V, depending on the layer, so only the mean of many is a prediction. A state's shares are as our DFT code divides it among the atoms, and another division would give other shares.", "caution": "Some of these results are doubtful; see the notes after them.", "zero_of_the_shifts": "The blank only adds HfO₂ to HfO₂, which should shift nothing, yet its vacuum step lies 0.21 ± 0.05 V from that of the stack with no layer, for an unknown cause. So the zero of these shifts is unsure by about that much, and those from the blank were mostly more negative than the measured ones. This layer's mean shift is negative from the blank and positive from the stack with no layer, so the calculation doesn't show which way it moves a threshold.", "threshold_shift_of_all_cells_V": {"mean": -0.064, "standard_error": 0.065, "cells": 128, "mean_from_the_stack_with_no_layer": 0.15}, "r2SCAN": {"vacuum_step_hafnia_less_silica_eV": -1.785, "slab_gap_eV": 4.436, "highest_filled_state_shares": {"O": 0.95, "Si": 0.0, "Hf": 0.04, "Dy": 0.0, "Zr": 0.0}, "lowest_empty_state_shares": {"O": 0.33, "Si": 0.0, "Hf": 0.12, "Dy": 0.01, "Zr": 0.53}, "threshold_shift_V": 0.113, "largest_force_left_eV_per_angstrom": 0.12, "dopants": {"Dy": {"effective_coordination_number": 5.53, "oxygen_bond_angstrom": 2.293, "share_of_its_oxygens_on_Si": 0.23, "share_of_its_oxygens_on_Hf": 0.85}, "Zr": {"effective_coordination_number": 5.24, "oxygen_bond_angstrom": 2.076, "share_of_its_oxygens_on_Si": 0.3, "share_of_its_oxygens_on_Hf": 0.7}}, "Si_O_Si_bridges": 43, "oxygens_on_one_Si": 10, "O_O_bonds": 0}, "structure_from_the_learned_potentials": {"cell_angstrom": [10.5, 10.5, 28.0], "elements": "O Si O O O O O O O O O O O Si Si Si O O Si Si O O O O Si Si O Si Si O Si O Si O O O O Si O Si Si O O O Si O O O O O Si O O O O O O O Si O Si O Si O O Si Si Si Si O O O Hf O O Hf Hf O O O O O O O O O O O O Hf O O O Hf O Hf O O O O O O Hf O Hf O O Hf Hf Hf O O Hf O O O Hf Hf O O O O Hf O Hf Hf O Hf O Hf O Hf O O Hf Hf O O O Hf O O O Hf Dy O Dy O O O O Zr O Zr O", "tags": "01100111000100001100110111110001100100111000001010010110000111100011001111121122222111212221111211212221112211212222112211212122112221122211121211111111111", "positions_angstrom": [[9.02, 7.674, 6.221], [10.17, 10.047, 13.963], [3.32, 6.285, 10.909], [6.569, 7.898, 8.831], [5.704, 0.952, 7.872], [3.777, 7.956, 14.688], [0.4, 8.303, 11.501], [2.789, 1.824, 9.605], [7.184, 9.766, 6.283], [5.627, 4.313, 5.655], [6.888, 3.154, 7.54], [1.419, 3.294, 11.294], [9.786, 10.264, 6.18], [10.114, 6.482, 6.559], [3.222, 9.884, 6.501], [6.782, 3.162, 5.911], [8.986, 9.284, 12.946], [5.511, 8.784, 12.885], [4.653, 4.762, 6.92], [9.652, 3.538, 6.195], [5.762, 5.902, 10.53], [0.833, 5.842, 10.798], [3.261, 10.345, 8.053], [6.073, 2.352, 9.909], [4.547, 5.301, 11.406], [2.15, 6.002, 9.811], [1.874, 10.051, 10.409], [9.41, 7.933, 11.974], [9.175, 4.836, 8.817], [6.327, 1.685, 5.421], [5.993, 0.391, 6.349], [7.057, 10.323, 10.27], [1.529, 9.396, 11.822], [0.166, 2.249, 6.054], [3.303, 5.57, 6.496], [9.297, 6.701, 12.944], [5.41, 5.811, 7.886], [2.508, 6.942, 6.913], [2.876, 8.753, 12.381], [6.678, 1.292, 11.011], [7.658, 8.954, 9.541], [2.224, 7.022, 8.506], [3.272, 8.268, 6.421], [9.987, 6.098, 8.151], [8.67, 9.215, 6.711], [1.891, 0.118, 5.88], [8.373, 8.084, 10.736], [4.352, 3.371, 7.757], [5.507, 1.146, 12.17], [10.084, 5.055, 5.749], [0.534, 0.724, 6.583], [9.6, 4.129, 10.187], [1.067, 7.062, 6.202], [9.988, 4.16, 12.732], [5.04, 5.229, 12.942], [8.748, 9.251, 8.333], [8.274, 3.358, 5.34], [9.363, 3.619, 7.779], [5.638, 2.512, 8.346], [4.027, 3.787, 10.999], [5.144, 1.138, 13.774], [3.928, 0.061, 13.984], [0.216, 4.398, 11.301], [4.597, 10.316, 5.781], [0.81, 0.624, 8.213], [6.348, 6.304, 9.086], [2.671, 3.289, 10.246], [4.012, 8.989, 13.494], [2.168, 0.381, 9.102], [7.698, 5.417, 9.081], [9.138, 1.36, 17.536], [2.324, 4.494, 9.183], [3.024, 6.787, 16.03], [2.022, 8.535, 17.061], [7.152, 6.125, 18.606], [1.896, 0.847, 22.228], [5.317, 9.846, 18.483], [6.997, 3.572, 19.01], [3.645, 7.246, 22.659], [3.645, 10.053, 22.6], [7.144, 10.055, 22.608], [7.147, 1.996, 22.658], [3.646, 4.804, 22.605], [8.686, 8.931, 17.016], [6.819, 0.777, 18.268], [5.483, 8.624, 16.98], [8.886, 4.85, 20.652], [3.891, 0.645, 17.869], [8.894, 7.572, 20.844], [8.895, 0.85, 22.23], [5.394, 10.098, 20.646], [4.685, 2.518, 14.501], [0.052, 9.028, 15.111], [7.107, 9.263, 13.867], [0.344, 6.373, 18.486], [1.896, 6.098, 22.232], [0.122, 3.748, 18.978], [9.048, 6.438, 16.677], [8.884, 10.099, 20.646], [0.117, 9.287, 18.763], [7.143, 4.806, 22.613], [5.394, 4.85, 20.651], [5.397, 0.848, 22.232], [5.948, 5.787, 16.393], [5.394, 4.958, 18.307], [10.218, 3.276, 15.119], [3.645, 1.994, 22.658], [0.146, 3.434, 21.132], [2.106, 10.05, 18.352], [0.085, 2.714, 16.999], [1.893, 4.846, 20.65], [1.062, 6.504, 15.667], [3.647, 8.684, 21.129], [1.896, 2.319, 20.84], [5.396, 7.571, 20.847], [1.893, 10.094, 20.645], [0.044, 7.961, 16.872], [9.057, 5.308, 18.532], [0.143, 10.054, 22.598], [0.146, 7.246, 22.658], [7.147, 8.837, 19.048], [3.668, 3.708, 18.928], [0.146, 8.683, 21.128], [3.566, 6.11, 17.959], [7.146, 3.439, 21.135], [1.93, 5.027, 18.607], [7.147, 7.248, 22.66], [3.646, 3.435, 21.132], [1.454, 1.214, 17.276], [8.672, 10.168, 18.532], [0.147, 1.995, 22.657], [8.894, 6.1, 22.235], [5.398, 2.322, 20.846], [5.501, 3.361, 16.89], [7.09, 7.477, 16.954], [5.397, 6.099, 22.236], [8.896, 2.323, 20.844], [0.144, 4.804, 22.603], [8.794, 3.897, 17.158], [5.421, 4.494, 14.756], [1.756, 3.903, 16.991], [1.896, 7.568, 20.842], [3.613, 4.999, 15.376], [7.145, 8.688, 21.132], [9.783, 5.504, 14.703], [7.304, 7.773, 14.973], [3.423, 2.486, 16.804], [7.95, 1.849, 11.859], [3.628, 8.904, 19.114], [6.458, 0.52, 14.566], [9.327, 0.834, 14.387], [7.307, 2.506, 17.394], [7.454, 3.701, 14.476], [8.83, 2.626, 13.551], [0.872, 10.41, 12.922]]}, "structure_after_r2SCAN": {"cell_angstrom": [10.5, 10.5, 28.0], "elements": "O Si O O O O O O O O O O O Si Si Si O O Si Si O O O O Si Si O Si Si O Si O Si O O O O Si O Si Si O O O Si O O O O O Si O O O O O O O Si O Si O Si O O Si Si Si Si O O O Hf O O Hf Hf O O O O O O O O O O O O Hf O O O Hf O Hf O O O O O O Hf O Hf O O Hf Hf Hf O O Hf O O O Hf Hf O O O O Hf O Hf Hf O Hf O Hf O Hf O O Hf Hf O O O Hf O O O Hf Dy O Dy O O O O Zr O Zr O", "tags": "01100111000100001100110111110001100100111000001010010110000111100011001111121122222111212221111211212221112211212222112211212122112221122211121211111111111", "positions_angstrom": [[9.02, 7.674, 6.221], [10.133, 10.068, 13.768], [3.251, 6.29, 10.893], [6.569, 7.898, 8.831], [5.704, 0.952, 7.872], [3.839, 8.016, 14.461], [0.452, 8.214, 11.604], [2.77, 1.798, 9.677], [7.184, 9.766, 6.283], [5.627, 4.313, 5.655], [6.888, 3.154, 7.54], [1.392, 3.315, 11.333], [9.786, 10.264, 6.18], [10.114, 6.482, 6.559], [3.222, 9.884, 6.501], [6.782, 3.162, 5.911], [8.993, 9.282, 12.779], [5.571, 9.067, 12.764], [4.653, 4.762, 6.92], [9.652, 3.538, 6.195], [5.723, 5.924, 10.502], [0.763, 5.826, 10.758], [3.261, 10.345, 8.053], [6.061, 2.365, 9.898], [4.498, 5.332, 11.35], [2.094, 5.99, 9.788], [1.757, 9.952, 10.291], [9.411, 7.874, 11.946], [9.175, 4.836, 8.817], [6.327, 1.685, 5.421], [5.993, 0.391, 6.349], [7.033, 10.293, 10.27], [1.508, 9.409, 11.76], [0.166, 2.249, 6.054], [3.303, 5.57, 6.496], [9.253, 6.679, 12.955], [5.41, 5.811, 7.886], [2.508, 6.942, 6.913], [2.935, 8.906, 12.248], [6.631, 1.273, 10.971], [7.665, 8.934, 9.533], [2.224, 7.022, 8.506], [3.272, 8.268, 6.421], [9.987, 6.098, 8.151], [8.67, 9.215, 6.711], [1.891, 0.118, 5.88], [8.429, 8.021, 10.663], [4.352, 3.371, 7.757], [5.438, 1.241, 12.112], [10.084, 5.055, 5.749], [0.534, 0.724, 6.583], [9.583, 4.07, 10.156], [1.067, 7.062, 6.202], [9.843, 4.175, 12.668], [5.031, 5.337, 12.864], [8.748, 9.251, 8.333], [8.274, 3.358, 5.34], [9.363, 3.619, 7.779], [5.638, 2.512, 8.346], [4.0, 3.805, 10.991], [5.038, 1.29, 13.708], [3.87, 0.17, 13.947], [0.161, 4.384, 11.286], [4.597, 10.316, 5.781], [0.81, 0.624, 8.213], [6.348, 6.304, 9.086], [2.636, 3.286, 10.272], [4.065, 9.143, 13.36], [2.168, 0.381, 9.102], [7.698, 5.417, 9.081], [9.066, 1.612, 17.331], [2.277, 4.469, 9.185], [2.996, 6.982, 15.84], [1.985, 8.666, 16.816], [7.066, 6.369, 18.362], [1.839, 1.047, 21.904], [5.26, 10.111, 18.153], [7.093, 3.82, 18.62], [3.588, 7.446, 22.336], [3.588, 10.253, 22.276], [7.087, 10.255, 22.284], [7.09, 2.196, 22.334], [3.588, 5.004, 22.281], [8.655, 9.165, 16.72], [6.753, 1.001, 17.788], [5.387, 8.838, 16.698], [8.828, 5.05, 20.328], [3.793, 0.858, 17.6], [8.837, 7.772, 20.52], [8.837, 1.05, 21.906], [5.337, 10.298, 20.322], [4.494, 2.673, 14.361], [0.106, 9.088, 14.899], [7.162, 9.62, 13.739], [0.229, 6.53, 18.259], [1.838, 6.298, 21.908], [0.058, 3.902, 18.699], [8.949, 6.661, 16.434], [8.827, 10.299, 20.322], [0.052, 9.464, 18.479], [7.086, 5.006, 22.29], [5.337, 5.05, 20.327], [5.339, 1.048, 21.908], [5.895, 5.998, 16.161], [5.337, 5.146, 18.068], [10.204, 3.135, 14.88], [3.588, 2.194, 22.334], [0.089, 3.634, 20.808], [2.064, 10.208, 18.076], [0.081, 2.821, 16.806], [1.836, 5.046, 20.326], [1.046, 6.584, 15.54], [3.59, 8.884, 20.805], [1.839, 2.519, 20.516], [5.338, 7.771, 20.523], [1.836, 10.294, 20.321], [-0.02, 8.109, 16.681], [8.912, 5.454, 18.235], [0.086, 10.254, 22.274], [0.089, 7.446, 22.334], [7.078, 9.068, 18.719], [3.584, 3.899, 18.642], [0.089, 8.883, 20.804], [3.512, 6.307, 17.75], [7.088, 3.639, 20.811], [1.836, 5.225, 18.301], [7.09, 7.448, 22.336], [3.589, 3.635, 20.808], [1.396, 1.335, 16.989], [8.589, 10.396, 18.221], [0.09, 2.195, 22.333], [8.837, 6.3, 21.911], [5.341, 2.522, 20.522], [5.404, 3.567, 16.692], [7.019, 7.727, 16.718], [5.339, 6.299, 21.912], [8.838, 2.523, 20.52], [0.087, 5.004, 22.279], [8.86, 4.158, 16.729], [5.327, 4.638, 14.667], [1.667, 4.074, 16.705], [1.838, 7.768, 20.518], [3.538, 5.119, 15.248], [7.088, 8.888, 20.808], [9.838, 5.478, 14.673], [7.237, 8.076, 14.758], [3.352, 2.68, 16.504], [7.914, 1.802, 11.814], [3.601, 9.102, 18.805], [6.369, 0.798, 14.542], [9.1, 0.721, 14.218], [7.297, 2.746, 16.888], [7.326, 3.514, 14.638], [8.722, 2.616, 13.503], [0.824, 10.517, 12.759]]}, "notes_on_the_results": {"known_limit": "Where our DFT code holds a lanthanide's 4f shell in the core, it uses pslibrary's PAW files with an added f projector. That projector was set by agreement with VASP, so a repeat in VASP isn't wholly independent. "}, "run_times": ["melt and quench of 2 cells with the learned potential PET-MAD, 64 runs (155 atoms): 1,913 to 5,503 s each on 4 vCPUs (AMD EPYC, Intel Xeon).", "r²SCAN relaxation in our DFT code, 128 runs (155 atoms): 96 to 713 s each on 16 vCPUs (AMD EPYC, Intel Xeon).", "HSE06 single point in our DFT code, 4 runs (155 atoms): 552 to 812 s each on 16 vCPUs (AMD EPYC)."]}